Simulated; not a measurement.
{"formula": "Hf4MoPd", "space_group": "P4/mmm", "property": "orbital make-up of the electronic states", "method": {"name": "r²SCAN, with Löwdin's projections of the states", "program": "our DFT code", "known_error": "In our tests on 61 crystals, our DFT code and VASP agreed within 0.05 eV on a centre and 1 point on a share nine times in ten, but another choice of orbitals often changes a share by 10 to 60% of itself, and typically moves a centre by 0.1 eV, or by 0.3 for an early metal's d and 0.7 for a metal's p."}, "notes": ["Our DFT code projects the states on free atoms' orbitals, made orthogonal by Löwdin's method, and our own script averages over energy, so counts and shares are approximate.", "A shell's centre is the mean energy of the middle 80% of its filled states, over all its element's atoms, and its marks are the means around their 10% and 90% points. Its count includes its share of the bonds, so a formally empty shell has one too.", "Energies are from the Fermi level, and states are counted down to −12 eV, or −17 for Hf 5d and Mo 4d. A shell may have gaps between its marks, so its centre is a mean and needn't be a level. Weight in a distant band can pull a mark far out, and the centre too.", "Densities of states are of both spins, and are converged to about 5%, except beside narrow peaks and in dips. Those at the Fermi level are averaged over about 0.1 eV, so beside a steep edge they take in its tail.", "The rest of the states lies in shells that aren't named, such as most elements' outer s, or in no orbital, as between the atoms. Most metals' empty p shells aren't projected on, so their neighbours' counts and shares take in part of that weight.", "These states are calculated without spin–orbit coupling, which would split Hf 5d."], "values": {"filled_shells": {"Hf 5d": {"electrons_per_atom": 3.0, "centre_eV": -1.65, "lower_mark_eV": -4.1, "upper_mark_eV": -0.2}, "Mo 4d": {"electrons_per_atom": 5.4, "centre_eV": -1.64, "lower_mark_eV": -3.2, "upper_mark_eV": -0.4}, "Pd 4d": {"electrons_per_atom": 9.2, "centre_eV": -4.0, "lower_mark_eV": -4.9, "upper_mark_eV": -2.5}}, "states_at_the_fermi_level_per_eV_per_atom": 1.16, "mean_states_per_eV_per_atom_in_ranges_from_the_fermi_level": {"−1.5 to 0 eV": 1.18, "−0.3 to 0 eV": 1.31, "0 to 0.3 eV": 1.07, "0 to 1.5 eV": 0.74}, "shares_at_the_fermi_level_percent": {"Hf 5d": 59, "Mo 4d": 25, "Pd 4d": 3, "the rest": 13}, "states_at_the_fermi_level_per_eV_per_atom_of_its_element": {"Hf 5d": 1.03, "Mo 4d": 1.72, "Pd 4d": 0.18}}, "structure": {"cell": {"a": 3.346, "c": 10.313}, "sites": [["Hf", "2g", 0, 0, 0.3414], ["Hf", "2h", 0.5, 0.5, 0.1525], ["Mo", "1a", 0, 0, 0], ["Pd", "1d", 0.5, 0.5, 0.5]], "relaxed_in": "r²SCAN", "starting_structure": "a calculated one from the Alexandria database"}, "ground_state": {"method": "r²SCAN", "program": "our DFT code", "energy_above_hull_meV_per_atom": 90, "magnetic_order": "none"}, "notes_on_the_results": {"notes": ["Within 1.5 eV of the Fermi level the density of states, per eV and atom and averaged over about 0.1 eV, is highest (1.46) at −1.15 eV. It stays above half of that from −1.63 to +0.62 eV, which reaches beyond those 1.5 eV. Within 1.5 eV of the Fermi level it is lowest (0.55) at +1.25 eV."]}, "run_times": {"this_property": ["Our DFT code, r²SCAN single point with density of states (6 atoms, 484 k-points, 2,800-point k-mesh for the density of states): 48 s on 4 vCPUs (AMD EPYC)."]}}